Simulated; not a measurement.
{"formula": "ZrTiCuZn", "space_group": "Pma2", "property": "orbital make-up of the electronic states", "method": {"name": "r²SCAN, with Löwdin's projections of the states", "program": "our DFT code", "known_error": "In our tests on 61 crystals, our DFT code and VASP agreed within 0.05 eV on a centre and 1 point on a share nine times in ten, but another choice of orbitals often changes a share by 10 to 60% of itself, and typically moves a centre by 0.1 eV, or by 0.3 for an early metal's d and 0.7 for a metal's p."}, "notes": ["Our DFT code projects the states on free atoms' orbitals, made orthogonal by Löwdin's method, and our own script averages over energy, so counts and shares are approximate.", "A shell's centre is the mean energy of the middle 80% of its filled states, over all its element's atoms, and its marks are the means around their 10% and 90% points. Its count includes its share of the bonds, so a formally empty shell has one too.", "In our tests against measurement (in arXiv:1505.05245 and arXiv:2007.11150), r²SCAN put the d states of Zn and Cd 1.6 to 3.2 eV too high.", "Energies are from the Fermi level, and states are counted down to −12 eV, or −17 for Zr 4d, Ti 3d and Zn 3d. A shell may have gaps between its marks, so its centre is a mean and needn't be a level. Weight in a distant band can pull a mark far out, and the centre too.", "Densities of states are of both spins, and are converged to about 5%, except beside narrow peaks and in dips. Those at the Fermi level are averaged over about 0.1 eV, so beside a steep edge they take in its tail.", "The rest of the states lies in shells that aren't named, such as most elements' outer s, or in no orbital, as between the atoms. Most metals' empty p shells aren't projected on, so their neighbours' counts and shares take in part of that weight.", "The remaining notes are on the crystal's structure and ground state.", "r²SCAN can give a metal moments that are too large, or that the real one lacks, and can choose the wrong order."], "caution": "The crystal's structure or ground state is in some doubt; see the notes after the results.", "structure": {"cell": {"a": 4.451, "b": 4.571, "c": 6.425}, "sites": [["Zr", "2c", 0.25, 0.2374, 0], ["Ti", "2c", 0.25, 0.2142, 0.4804], ["Cu", "2c", 0.25, 0.6958, 0.277], ["Zn", "2c", 0.25, 0.7158, 0.7146]], "relaxed_in": "r²SCAN", "starting_structure": "a calculated one from the Alexandria database"}, "values": {"filled_shells": {"Zr 4d": {"electrons_per_atom": 3.4, "centre_eV": -1.78, "lower_mark_eV": -4.5, "upper_mark_eV": -0.3}, "Ti 3d": {"electrons_per_atom": 3.1, "centre_eV": -1.66, "lower_mark_eV": -4.4, "upper_mark_eV": -0.3}, "Cu 3d": {"electrons_per_atom": 9.6, "centre_eV": -3.52, "lower_mark_eV": -4.1, "upper_mark_eV": -2.6}, "Zn 3d": {"electrons_per_atom": 9.9, "centre_eV": -7.32, "lower_mark_eV": -7.5, "upper_mark_eV": -7.1}}, "states_at_the_fermi_level_per_eV_per_atom": 0.62, "mean_states_per_eV_per_atom_in_ranges_from_the_fermi_level": {"−1.5 to 0 eV": 0.83, "−0.3 to 0 eV": 0.63, "0 to 0.3 eV": 0.89, "0 to 1.5 eV": 0.87}, "shares_at_the_fermi_level_percent": {"Zr 4d": 40, "Ti 3d": 38, "Cu 3d": 5, "Zn 3d": 1, "the rest": 16}, "states_at_the_fermi_level_per_eV_per_atom_of_its_element": {"Zr 4d": 0.99, "Ti 3d": 0.94, "Cu 3d": 0.14, "Zn 3d": 0.016}}, "ground_state": {"method": "r²SCAN", "program": "our DFT code", "energy_above_hull_meV_per_atom": 55, "magnetic_order": "ferromagnetic", "kind_of_order_is_decided_in_this_method": false}, "notes_on_the_results": {"notes": ["Within 1.5 eV of the Fermi level the density of states, per eV and atom and averaged over about 0.1 eV, is highest (1.22) at +1.45 eV. Within 1.5 eV of the Fermi level it is lowest (0.43) at +0.70 eV.", "The remaining notes are on the crystal's structure and ground state.", "The crystal's relaxation began in space group P4mm with 4 atoms in the primitive cell, and didn't keep that symmetry.", "The magnetic order is undecided, since the lowest states are too close to rank with confidence."]}, "run_times": {"this_property": ["Our DFT code, r²SCAN single point with density of states (16 atoms, 192 k-points, 1,200-point k-mesh for the density of states, spin-polarised): 4.4 min on 16 vCPUs (AMD EPYC)."]}}